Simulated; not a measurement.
{"step": "MoH2* → MoH* + H*", "face": "Mo(321)", "about": "Part of a network of reactions for the thermal atomic layer deposition of Mo on itself. The slab was cut from the crystal at rev-vdW-DF2's lattice (a = 3.149 Å), and is 8.2 Å thick, with its lowest 45% of atoms held. It has narrow (110) terraces, between close-packed steps. In rev-vdW-DF2's tests of this slab with Cl, CO and an adatom, a finer k-mesh than the energies' moved an energy of adsorption by up to 0.02 eV (0.9%), a wider cell (where the site was the same) by 0.010 eV (0.5%), and more held layers by 0.007 eV (0.4%), where the percentages are of those energies' mean size.", "method": "Plane-wave PAW DFT in our DFT code. rev-vdW-DF2 made the structures and vibrations, from starts that learned potentials proposed, and r²SCAN+rVV10, optB88-vdW and RPBE are single points on those structures. optB88-vdW is close kin to rev-vdW-DF2, so their agreement shows little, and RPBE has no dispersion, so it binds large fragments too weakly. A star marks what is adsorbed. Each fragment is alone in its cell on a clean face, where a film that grows is crowded and rough. Energies are electronic, with no zero-point energy unless they say so. The slab is Mo66, with its lowest 30 atoms held, in a cell of 1.11 nm² by 22.5 Å, with a dipole correction. Its k-mesh is 2×2 shifted for structures and 3×3 for energies, which are extrapolated from a Gaussian smearing of 0.2 eV. Each energy had a search for lower electronic states. rev-vdW-DF2's also tested for a magnet, and the other methods have spin only where it found one. Wavenumbers are with the slab held still, so by the reduced mass the stretch of a bond to one of its atoms is too low, by up to about half where that atom is much the lighter. Reactants and products are each at their lowest found, and apart, from runs that aren't among those timed here. Atoms count as bonded within 1.22 times the sum of their covalent radii plus 0.1 Å, and hollows of different stacking aren't told apart.", "search": "The learned potential PET-MAD began 18 scans and 40 guesses with the bonds half made, and refined the lowest, which it also tried at 24 other places. Another learned potential climbed from 32 copies of the lowest tops. DFT tried 3 of the lowest paths, and a lower one may exist. Moves between sites and conformers are taken to be faster than the step. One calculator jumped between all these structures, which is the likely cause of any warning on its trajectory's energy.", "known_errors": ["Against 15 barriers of small molecules on Ru, Rh, Ir and NiAl, derived from measurements (three are those of functionals that match molecular beams, one of them RPBE), the mean absolute error was 0.41 eV (46% of the mean size) in rev-vdW-DF2, 0.50 (55%) in r²SCAN+rVV10, 0.35 (39%) in optB88-vdW and 0.16 (18%) in RPBE. On average rev-vdW-DF2 put the 7 from the gas 0.56 eV (77%) too low, the 5 splittings on the surface 0.29 eV (31%) too low and the 3 recombinations 0.28 eV (22%) too high. In rev-vdW-DF2, 29 differences between them of over 0.2 eV (0.87 on average) were 58% off, and 86% had the right sign. So rev-vdW-DF2 missed our pass mark (0.2 eV and 25%, with differences under 50% off and 85% right in sign). RPBE met it. Trends between faces are barely tested. No measured case had a halogen, a precursor or a large ligand, or was on Mo or a silicide.", "In all 26 whole reactions that were checked against tabulated enthalpies (of metal halides, carbonyls and RuO₄), all four methods put the way from the gaseous precursor to the film too far uphill, by a mean 1.6 to 1.9 eV a molecule (47% to 57% of the mean size). Their spread doesn't show this error, and how it's shared among the steps is unknown.", "A random 162 steps were searched again on PET-MAD alone, about three times as hard and from another seed. In rev-vdW-DF2 its top was over 0.1 eV lower (about 14% of a typical barrier) in 24, and that much higher in 11. Only 10 of the lower ones were converged saddles that lead to the products, and those were at most 0.5 eV lower.", "As a test of the program alone, VASP made r²SCAN+rVV10 single points on the same structures for 1099 steps of smaller fragments without spin. Its barriers differed from our DFT code's by a mean 0.004 eV (0.6% of their mean size), and by at most 0.03."], "outcome": "The top is a saddle that was converged on DFT's forces, with a negative curvature along its mode. DFT relaxations from its two sides gave the structures before and after it. Those could stop at 0.05 eV/Å, so either may be a shelf and no true minimum.", "top_above_the_reactants_eV": {"rev-vdW-DF2": 0.19, "r²SCAN+rVV10": 0.21, "optB88-vdW": 0.18, "RPBE": 0.18, "range": "0.03 eV, 16% of their mean size (0.03 eV without RPBE)"}, "reaction_energy_eV": {"rev-vdW-DF2": -0.12, "r²SCAN+rVV10": -0.15, "optB88-vdW": -0.15, "RPBE": -0.17, "range": "0.05 eV, 34% of their mean size (0.03 eV without RPBE)", "signs": "agree"}, "rates": {"about": "By transition-state theory, at kT/h over the highest in free energy of the top and the two sides, with no tunnelling, diffusion or count of equivalent paths. Where two fragments meet, a constant is per site, and is to be multiplied by both coverages. The adsorbate's atoms vibrate harmonically on a rigid slab, with imaginary modes and those under 50 cm⁻¹ raised to that, which understates the entropy of what is loosely bound.", "°C": [200, 300, 400], "forward": {"rev-vdW-DF2_zero_point_change_to_the_top_eV": -0.04, "rev-vdW-DF2_prefactor_over_the_top_at_300_°C_per_s": "1.1e+13", "log10_rate_constant_per_s": {"rev-vdW-DF2": [11.4, 11.7, 11.9], "r²SCAN+rVV10": [11.1, 11.5, 11.8], "optB88-vdW": [11.5, 11.8, 12.0], "RPBE": [11.5, 11.8, 12.0], "range": [0.4, 0.3, 0.2], "range_without_RPBE": [0.4, 0.3, 0.2]}}, "backward": {"rev-vdW-DF2_zero_point_change_to_the_top_eV": -0.04, "rev-vdW-DF2_prefactor_over_the_top_at_300_°C_per_s": "7.4e+12", "log10_rate_constant_per_s": {"rev-vdW-DF2": [10.0, 10.5, 10.9], "r²SCAN+rVV10": [9.4, 10.0, 10.5], "optB88-vdW": [9.7, 10.3, 10.7], "RPBE": [9.5, 10.1, 10.6], "range": [0.6, 0.5, 0.4], "range_without_RPBE": [0.6, 0.5, 0.4]}}}, "in_rev-vdW-DF2": {"apart": {"MoH2*": "Mo to 6 Mo; H to 2 Mo (×2)", "MoH*": "Mo to 6 Mo; H to 2 Mo", "H*": "H to 2 Mo"}, "along_the_path": {"before": {"eV_against_the_top_on_the_structures_mesh": -0.18, "parting_Mo1–H2_Å": 1.97, "bonded": "Mo to 6 Mo; H to 2 Mo (×2)"}, "top": {"eV_against_the_top_on_the_structures_mesh": 0.0, "parting_Mo1–H2_Å": 2.79, "bonded": "Mo to 6 Mo; H to 2 Mo (×2)"}, "after": {"eV_against_the_top_on_the_structures_mesh": -0.19, "parting_Mo1–H2_Å": 3.64, "bonded": "Mo to 6 Mo; H to 3 Mo; H to 2 Mo"}}, "at_the_top": {"bonds_to_the_slab_Å": {"Mo1–Mo(s)": [2.38, 2.6, 2.71, 2.92, 2.99, 3.0], "H2–Mo(s)": [1.88, 2.0], "H3–Mo(s)": [1.96, 2.02]}, "own_bonds_Å": {"Mo1–H3": 2.08}, "bader_charge_e": -0.8, "bader_charges_e": {"Mo1": 0.09, "H2": -0.42, "H3": -0.48}, "work_function_eV": {"clean": 4.45, "with_it": 4.43}, "d_band_centre_of_the_bonded_atoms_when_clean_eV": -0.19, "largest_move_of_a_slab_atom_Å": 0.09, "wavenumbers_cm-1": "295i 92 104 211 710 793 834 1117 1295", "structure_Å": "Mo1 0.00 0.00 0.70; H2 2.36 1.44 1.04; H3 -1.48 -1.27 1.43; Mo(s) -0.85 0.15 -1.52; Mo(s) 1.19 -1.77 -1.41; Mo(s) 2.13 0.66 -0.65; Mo(s) 0.10 2.56 -0.71; Mo(s) -2.85 -0.67 0.07; Mo(s) -0.82 -2.50 0.06; Mo(s) 3.04 3.03 0.04"}}, "run_times": ["a search for a fragment's poses with the learned potential PET-MAD (69 atoms): 121 s on 16 vCPUs (AMD EPYC).", "a search for a step's saddles with the learned potential PET-MAD (69 atoms): 613 s on 16 vCPUs (Intel Xeon).", "rev-vdW-DF2 search for a saddle and its ends in our DFT code, with the learned potential PET-MAD choosing the steps (69 atoms): 1,384 s on 16 vCPUs (Intel Xeon).", "rev-vdW-DF2 relaxation of a slab in our DFT code (66 atoms): 29 s on 16 vCPUs (AMD EPYC).", "rev-vdW-DF2 single point on a slab in our DFT code, with a search for lower electronic states, 3 runs (66 to 69 atoms): 15 to 891 s each on 16 vCPUs (AMD EPYC, Intel Xeon).", "r²SCAN+rVV10 single point on a slab in our DFT code, with a search for lower electronic states, 2 runs (66 to 69 atoms): 109 to 195 s each on 16 vCPUs (AMD EPYC, Intel Xeon).", "optB88-vdW single point on a slab in our DFT code, with a search for lower electronic states, 2 runs (66 to 69 atoms): 31 to 150 s each on 16 vCPUs (AMD EPYC, Intel Xeon).", "RPBE single point on a slab in our DFT code, with a search for lower electronic states, 2 runs (66 to 69 atoms): 29 to 42 s each on 16 vCPUs (AMD EPYC).", "searches for saddles and their ends with a learned potential, and not DFT (69 atoms): 17 s on one shared H100.", "rev-vdW-DF2 force constants of an adsorbate by finite differences in our DFT code (69 atoms): 425 s on 16 vCPUs (Intel Xeon)."]}